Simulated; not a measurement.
{"series": "Core levels after adsorption of the compounds MCl4 on bare amorphous Al₂O₃", "what_changes": "the central atom M", "about": "These values are gathered from the members' own records, and the series may have further members that aren't given here. A pair of members is compared in the methods that have both. The methods disagree on it if two put it in opposite orders, each by more than any stated margin, and it's otherwise too close to tell if one is within that margin. Signs are counted likewise. A percentage is null where the mean size is within the margin. Agreement between methods doesn't show that they're right.", "quantities": [{"quantity": "shift of the named atom's line from the free molecule's, in eV", "methods_and_checks": ["Plane-wave PAW DFT in VASP 6.6.1, as the difference of total energies with and without a core hole, corrected on a surface for the hole's periodic images. Each functional takes the same structure, which r²SCAN+rVV10 in our DFT code relaxed, mostly from a learned potential's proposal. Each element's binding energies are tied to one measured line, so the functionals' agreement on their size shows little, and it's their changes between members that test them. The runs have a frozen core, and on our test molecules r²SCAN's 2p shifts of Al, Si, P and S were on average 6 to 7% larger than all-electron PySCF's, by up to 0.6 eV, and some metals' were off by as large a share or more. A small shift whose initial- and final-state parts nearly cancel can be off by a larger one. A member with unlike atoms of an element gives the sort that its note names. Unless the quantity names an element, that atom can be of another element from one member to the next, as the one that binds comes first. Outside metals each face has its own zero, its vacuum level, so a change of binding energy between faces includes that of their potentials, and spectra wouldn't show it as it stands. Members can differ in their site and coverage, and their own records have the known errors."], "members": [{"member": "TiCl4", "note": "2p3/2 of Ti in TiCl4, bonded to 4 Cl, and to 2 O of the surface; counted from free TiCl4's Ti bonded to 4 Cl; its own record has a doubt; its sort is unchecked against measurements. Its energy was slow to settle, probably as electrons drifted into a level that the hole pulls down, so every functional's value may include some or all of that transfer. Its values, but for PBEsol's, are from a second start, which stops sooner, with less transfer of electrons, and where a transfer is real the first may be the better.", "HSE06": -0.67, "PBEsol": -0.9}, {"member": "ZrCl4", "note": "3d5/2 of Zr in ZrCl4, bonded to 4 Cl, and to 2 O of the surface; counted from free ZrCl4's Zr bonded to 4 Cl; its sort is unchecked against measurements", "r²SCAN": -0.93, "HSE06": -0.89, "PBEsol": -0.99}, {"member": "HfCl4", "note": "4f7/2 of Hf in HfCl4, bonded to 4 Cl, and to 2 O of the surface; counted from free HfCl4's Hf bonded to 4 Cl; its sort is unchecked against measurements", "r²SCAN": -1.02, "HSE06": -1.0, "PBEsol": -1.09}]}, {"quantity": "Cl 2p3/2 binding energy from the clean face's vacuum level, in eV", "methods_and_checks": ["Plane-wave PAW DFT in VASP 6.6.1, as the difference of total energies with and without a core hole, corrected on a surface for the hole's periodic images. Each functional takes the same structure, which r²SCAN+rVV10 in our DFT code relaxed, mostly from a learned potential's proposal. Each element's binding energies are tied to one measured line, so the functionals' agreement on their size shows little, and it's their changes between members that test them. The runs have a frozen core, and on our test molecules r²SCAN's 2p shifts of Al, Si, P and S were on average 6 to 7% larger than all-electron PySCF's, by up to 0.6 eV, and some metals' were off by as large a share or more. A small shift whose initial- and final-state parts nearly cancel can be off by a larger one. A member with unlike atoms of an element gives the sort that its note names. Unless the quantity names an element, that atom can be of another element from one member to the next, as the one that binds comes first. Outside metals each face has its own zero, its vacuum level, so a change of binding energy between faces includes that of their potentials, and spectra wouldn't show it as it stands. Members can differ in their site and coverage, and their own records have the known errors."], "members": [{"member": "TiCl4", "note": "2p3/2 of Cl in TiCl4, bonded to Ti, and to Al of the surface; its sort is unchecked against measurements", "r²SCAN": 205.33, "HSE06": 205.38, "PBEsol": 205.29}, {"member": "ZrCl4", "note": "2p3/2 of Cl in ZrCl4, bonded to Zr, and to Al of the surface; its sort is unchecked against measurements", "r²SCAN": 205.37, "HSE06": 205.4, "PBEsol": 205.34}, {"member": "HfCl4", "note": "2p3/2 of Cl in HfCl4, bonded to Hf, and to Al of the surface; its sort is unchecked against measurements", "r²SCAN": 205.41, "HSE06": 205.42, "PBEsol": 205.38}], "agreement": {"margin": 0.1, "all methods": {"on_each_member's_sign": {"agree": 3, "disagree": 0}, "on_each_pair's_order": {"agree": 0, "disagree": 0, "too_close_to_tell": 3}}, "HSE06 against r²SCAN": {"on_each_member's_sign": {"agree": 3, "disagree": 0}, "on_each_pair's_order": {"agree": 0, "disagree": 0, "too_close_to_tell": 3}, "mean_difference": 0.03, "mean_absolute_difference_as_percent_of_the_mean_size": 0.0, "mean_absolute_difference_in_changes_between_members_as_percent_of_their_mean_size": null}, "PBEsol against r²SCAN": {"on_each_member's_sign": {"agree": 3, "disagree": 0}, "on_each_pair's_order": {"agree": 0, "disagree": 0, "too_close_to_tell": 3}, "mean_difference": -0.0333, "mean_absolute_difference_as_percent_of_the_mean_size": 0.0, "mean_absolute_difference_in_changes_between_members_as_percent_of_their_mean_size": null}}}, {"quantity": "shift from the substrate's own line, of a surface atom that the species has changed, in eV", "methods_and_checks": ["Plane-wave PAW DFT in VASP 6.6.1, as the difference of total energies with and without a core hole, corrected on a surface for the hole's periodic images. Each functional takes the same structure, which r²SCAN+rVV10 in our DFT code relaxed, mostly from a learned potential's proposal. Each element's binding energies are tied to one measured line, so the functionals' agreement on their size shows little, and it's their changes between members that test them. The runs have a frozen core, and on our test molecules r²SCAN's 2p shifts of Al, Si, P and S were on average 6 to 7% larger than all-electron PySCF's, by up to 0.6 eV, and some metals' were off by as large a share or more. A small shift whose initial- and final-state parts nearly cancel can be off by a larger one. A member with unlike atoms of an element gives the sort that its note names. Unless the quantity names an element, that atom can be of another element from one member to the next, as the one that binds comes first. Outside metals each face has its own zero, its vacuum level, so a change of binding energy between faces includes that of their potentials, and spectra wouldn't show it as it stands. Members can differ in their site and coverage, and their own records have the known errors."], "members": [{"member": "TiCl4", "note": "1s of surface O bonded to 2 Al, and to Ti of the species; its sort is unchecked against measurements", "r²SCAN": -0.06, "HSE06": 0.02, "PBEsol": -0.04}, {"member": "ZrCl4", "note": "1s of surface O bonded to 2 Al, and to Zr of the species; its sort is unchecked against measurements", "r²SCAN": -0.18, "HSE06": -0.13, "PBEsol": -0.14}, {"member": "HfCl4", "note": "1s of surface O bonded to 2 Al, and to Hf of the species; its sort is unchecked against measurements", "r²SCAN": -0.1, "HSE06": -0.06, "PBEsol": -0.07}], "agreement": {"margin": 0.1, "all methods": {"on_each_member's_sign": {"agree": 1, "disagree": 0, "too_close_to_tell": 2}, "on_each_pair's_order": {"agree": 0, "disagree": 0, "too_close_to_tell": 3}}, "HSE06 against r²SCAN": {"on_each_member's_sign": {"agree": 1, "disagree": 0, "too_close_to_tell": 2}, "on_each_pair's_order": {"agree": 1, "disagree": 0, "too_close_to_tell": 2}, "mean_difference": 0.0567, "mean_absolute_difference_as_percent_of_the_mean_size": 50.0, "mean_absolute_difference_in_changes_between_members_as_percent_of_their_mean_size": null}, "PBEsol against r²SCAN": {"on_each_member's_sign": {"agree": 1, "disagree": 0, "too_close_to_tell": 2}, "on_each_pair's_order": {"agree": 0, "disagree": 0, "too_close_to_tell": 3}, "mean_difference": 0.03, "mean_absolute_difference_as_percent_of_the_mean_size": 26.5, "mean_absolute_difference_in_changes_between_members_as_percent_of_their_mean_size": null}}}]}